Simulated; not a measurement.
{"formula": "SrMgF4", "space_group": "P2_1", "property": "relaxed structure and ground state", "method": {"name": "RPBE", "program": "dft", "in_general": "The crystal is relaxed with density functional theory in a plane-wave PAW code, using RPBE, a GGA functional, with spin. DFT starts from a learned potential's guess (PET-MAD or PET-OMat) where that lies near the starting structure, and from the starting structure too where the guess goes far. A few collinear magnetic orders are tried wherever a moment survives, and the relaxation keeps the starting symmetry unless such an order lowers it. All this is at 0 K, for perfectly ordered crystals, without zero-point energy, spin–orbit coupling, a Hubbard U or long-range dispersion forces."}, "values": {"volume_Å3_per_atom": 14.94, "density_g_per_cm3": 3.48, "formation_energy_eV_per_atom": -3.592, "band_gap_eV": 6.72, "least_direct_gap_eV": 6.72, "magnetic_order": "none"}, "structure": {"cell": {"a": 8.064, "b": 5.731, "c": 8.014, "beta": 104.46}, "sites": [["Sr", "2a", 0.1336, 0.9424, 0.6621], ["Sr", "2a", 0.2046, 0, 0.1693], ["Mg", "2a", 0.3386, 0.5038, 0.9579], ["Mg", "2a", 0.3395, 0.5105, 0.4598], ["F", "2a", 0.1011, 0.6976, 0.9207], ["F", "2a", 0.1191, 0.7126, 0.3809], ["F", "2a", 0.1659, 0.2337, 0.4367], ["F", "2a", 0.1999, 0.214, 0.8988], ["F", "2a", 0.3164, 0.5855, 0.7035], ["F", "2a", 0.3327, 0.4293, 0.209], ["F", "2a", 0.4398, 0.8267, 0.029], ["F", "2a", 0.4492, 0.8279, 0.4414]], "relaxed_in": "RPBE", "starting_structure": "a measured one from the Crystallography Open Database", "before_relaxation": {"space_group": "P2_1", "cell": {"a": 7.493, "b": 16.925, "c": 7.825, "beta": 105.04}, "sites": [["Sr", "2a", 0.1619, 0, 0.1651], ["Sr", "2a", 0.1635, 0.6701, 0.6649], ["Sr", "2a", 0.1692, 0.3342, 0.6655], ["Sr", "2a", 0.1836, 0.6773, 0.1689], ["Sr", "2a", 0.2084, 0.0159, 0.6802], ["Sr", "2a", 0.2217, 0.3509, 0.1805], ["Mg", "2a", 0.329, 0.8571, 0.4579], ["Mg", "2a", 0.3296, 0.8553, 0.9568], ["Mg", "2a", 0.3317, 0.1908, 0.9597], ["Mg", "2a", 0.3367, 0.1904, 0.4568], ["Mg", "2a", 0.3366, 0.5228, 0.4621], ["Mg", "2a", 0.3408, 0.523, 0.9577], ["F", "2a", 0.0934, 0.9186, 0.8749], ["F", "2a", 0.0952, 0.5835, 0.3906], ["F", "2a", 0.0993, 0.922, 0.4246], ["F", "2a", 0.1006, 0.2561, 0.9221], ["F", "2a", 0.1079, 0.2565, 0.3804], ["F", "2a", 0.1103, 0.5874, 0.9095], ["F", "2a", 0.1631, 0.7637, 0.4274], ["F", "2a", 0.1717, 0.0972, 0.4035], ["F", "2a", 0.1715, 0.4314, 0.9036], ["F", "2a", 0.1778, 0.0958, 0.9344], ["F", "2a", 0.2035, 0.4248, 0.4416], ["F", "2a", 0.2036, 0.7564, 0.9114], ["F", "2a", 0.2838, 0.1893, 0.6962], ["F", "2a", 0.2872, 0.8586, 0.1963], ["F", "2a", 0.3337, 0.5418, 0.7102], ["F", "2a", 0.3437, 0.5101, 0.2099], ["F", "2a", 0.3753, 0.867, 0.719], ["F", "2a", 0.3776, 0.2042, 0.2174], ["F", "2a", 0.4252, 0.97, 0.4613], ["F", "2a", 0.4286, 0.966, 0.0008], ["F", "2a", 0.4302, 0.3029, 0.9537], ["F", "2a", 0.4351, 0.6329, 0.4534], ["F", "2a", 0.4467, 0.297, 0.5192], ["F", "2a", 0.4481, 0.6293, 0.0251]]}}, "measured": ["The calculation began from the structure of COD 2012071 (Ishizawa et al., Acta Crystallographica C, 2001, doi:10.1107/S0108270101006667)."], "notes_on_the_results": {"notes": ["Relaxed SrMgF₄: space group P2_1, 24 atoms in the primitive cell, 14.94 Å³ per atom, 3.48 g/cm³", "The crystal began in space group P2_1 with 72 atoms in the primitive cell, and ended within 0.03 Å of this higher symmetry.", "Neighbours: Sr1 has 7 F at 2.41 to 2.63 Å [1 more F at 3.40 Å]. Sr2 has 8 F at 2.48 to 2.73 Å. Mg1 and Mg2 have 6 F at 1.99 to 2.17 Å [MgF₆ octahedron, angles 81 to 99°]. F1, F2 and F3 have 1 Mg at 2.08 to 2.17 Å and 3 Sr at 2.51 to 2.64 Å. F4 has 1 Mg at 1.99 Å and 2 Sr at 2.41 and 2.48 Å. F5, F6, F7 and F8 have 2 Mg at 1.99 to 2.07 Å (139 to 155° apart) and 1 Sr at 2.49 to 2.73 Å. The shortest Sr–Mg distance is 3.57 Å, Mg–Mg 3.81 Å and Sr–Sr 3.97 Å.", "DFT ends in this structure from a learned potential's guess, which lay near the starting structure.", "Formation energy: −3.592 eV per atom, from fcc Sr (space group Fm-3m, ferromagnetic in RPBE, unlike the real metal), hcp Mg (space group P6_3/mmc) and F₂ molecules.", "Magnetism: no moments survive from a start with parallel spins.", "Band gap (RPBE): 6.72 eV, direct, at Γ."]}, "run_times": {"this_calculation": ["The learned potential PET-MAD, first guess at the structure, which DFT may not use (72 atoms): 14 s on 4 vCPUs (Intel Xeon).", "RPBE single point, 2 runs: 11 s (24 atoms, 120 k-points) and 57 s (72 atoms, 12 k-points, spin-polarised) on 16 vCPUs (AMD EPYC).", "RPBE single point (24 atoms, 24 k-points, spin-polarised): 22 s on 4 vCPUs (Intel Xeon).", "RPBE relaxation, 3 runs (72 atoms): from 86 s (12 k-points, 4 steps) to 1.8 min (12 k-points, 11 steps) on 16 vCPUs (Intel Xeon), summing to 4.7 min.", "RPBE relaxation (24 atoms, 24 k-points, 2 steps): 13 s on 4 vCPUs (Intel Xeon).", "RPBE single point with band energies (24 atoms, 24 k-points, bands at 84 k-points): 40 s on 16 vCPUs (Intel Xeon).", "RPBE single point with band energies (24 atoms, 24 k-points, bands at 5 k-points): 16 s on 4 vCPUs (Intel Xeon).", "Together these used 1.8 vCPU-hours."]}}